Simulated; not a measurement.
{"formula": "C22H34Al2N2", "space_group": "P-1", "property": "Bader charges", "method": {"name": "r²SCAN+rVV10, with Bader's analysis of the density", "program": "our DFT code", "known_error": "In our tests on over 100 crystals, our DFT code's and VASP's mean charges of an element differed by 0.01 e in the median, and by about 0.3 e at most, in perchlorates, where our DFT code's match a calculation with all the electrons."}, "notes": ["Sites are numbered by element in the order of the structure's list, and are given only where an element's atoms differ by 0.05 e or more.", "A Bader charge is not an oxidation state: in a salt it's usually smaller, and in an alloy it also counts how the atoms share the space.", "Our own script averages the atoms' charges, and gives any maximum of the density on a bond between two like atoms of a non-metal or metalloid to those atoms.", "The remaining notes are on the crystal's structure and ground state.", "In a crystal of molecules, the gap in r²SCAN+rVV10 was typically 35 to 45% narrower than by G₀W₀ in our tests."], "structure": {"cell": {"a": 6.549, "b": 7.724, "c": 11.044, "alpha": 100.67, "beta": 92.29, "gamma": 89.64}, "sites": [["N", "2i", 0.1636, 0.0771, 0.1413], ["H", "2i", -0.0038, 0.4854, 0.1634], ["H", "2i", 0.0602, 0.8293, 0.0445], ["H", "2i", 0.0853, 0.8821, 0.2335], ["H", "2i", 0.2171, 0.5973, 0.2336], ["H", "2i", 0.1284, 0.3721, 0.329], ["H", "2i", 0.2139, 0.5201, 0.5429], ["H", "2i", 0.2162, 0.9486, 0.9613], ["H", "2i", 0.1662, 0.5764, 0.0735], ["H", "2i", 0.2323, 0.8693, 0.4332], ["H", "2i", 0.2471, 0.2217, 0.875], ["H", "2i", 0.3167, 0.3438, 0.7009], ["H", "2i", 0.3223, 1.0183, 0.6466], ["H", "2i", 0.2967, 0.6462, 0.8106], ["H", "2i", 0.366, 0.8542, 0.7833], ["H", "2i", 0.4782, 0.117, 0.9061], ["H", "2i", 0.4404, 0.6633, 0.6816], ["H", "2i", 0.4706, 0.3458, 0.9144], ["Al", "2i", 0.3291, 0.29, 0.1142], ["C", "2i", 0.0948, 0.9604, 0.0269], ["C", "2i", 0.1402, 0.0174, 0.2414], ["C", "2i", 0.1586, 0.5069, 0.1511], ["C", "2i", 0.1752, 0.2953, 0.3979], ["C", "2i", 0.1839, 0.1113, 0.3658], ["C", "2i", 0.2218, 0.3779, 0.518], ["C", "2i", 0.2316, 1.0121, 0.4572], ["C", "2i", 0.2778, 0.2787, 0.6073], ["C", "2i", 0.2811, 0.0957, 0.5769], ["C", "2i", 0.385, 0.2342, 0.9356], ["C", "2i", 0.4209, 0.719, 0.7788]], "relaxed_in": "r²SCAN+rVV10", "starting_structure": "a measured one from the Crystallography Open Database"}, "values": {"mean_charges_e": {"N": -1.43, "H": 0.02, "Al": 2.39, "C": -0.12}, "charges_of_unlike_sites_e": {"H1": -0.01, "H2": 0.04, "H3": 0.09, "H4": -0.03, "H5": 0.08, "H6": 0.06, "H7": 0.07, "H8": -0.01, "H9": 0.06, "H10": -0.03, "H11": 0.08, "H12": 0.07, "H13": -0.02, "H14": -0.03, "H15": -0.02, "H16": -0.01, "H17": -0.01, "C1": 0.33, "C2": 0.69, "C3": -0.73, "C4": -0.04, "C5": 0.0, "C6": -0.03, "C7": -0.03, "C8": -0.05, "C9": -0.02, "C10": -0.72, "C11": -0.72}, "mean_basin_volumes_Å3": {"N": 13.9, "H": 6.9, "Al": 4.8, "C": 12.0}}, "ground_state": {"method": "r²SCAN+rVV10", "program": "our DFT code", "energy_above_hull_meV_per_atom": 208, "magnetic_order": "none"}, "notes_on_the_results": {"notes": ["The basins leave out 2% of the cell, where the density is under 0.001 electrons per bohr³.", "The remaining notes are on the crystal's structure and ground state.", "Its volume ends 6% smaller than in the measured structure from which it began. The calculation leaves out thermal and zero-point expansion."]}, "run_times": {"this_property": ["Our DFT code, r²SCAN+rVV10 single point with Bader charges (60 atoms, 72 k-points): 32 s on 16 vCPUs (AMD EPYC)."]}}